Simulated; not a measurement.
{"material": "amorphous La₀.₆Mg₀.₄O₁.₃ on 4H-SiC", "family": "amorphous insulators on GaN and silicon carbide", "design": {"channel": "4H-SiC", "host": "La", "guest": "Mg", "share": 0.4, "nitrogen": 0}, "what": "one periodic stack of amorphous La₀.₆Mg₀.₄O₁.₃ and 4H-SiC(0001), with two interfaces", "formula": "La24Mg16C120H24O64Si120", "method": "Quenched from the melt with the learned potential PET-MAD, and partly relaxed in r²SCAN with the channel's inner planes held. The barriers use this stack's line-up, HSE06 edges for the channel, and dielectric-dependent PBE0 edges for the vibrating glass. The channel is two mirrored halves, whose backs are capped with hydrogen and face each other across a gap.", "check_against_measurements": {"summary": "Barriers for holes were compared with 18 photoemission values from three groups, mostly of simple oxides on GaN. A change of insulator within one group's values was 0.63 eV off, against 1.03 eV for predicting no change, but among the metal oxides alone it was hardly better than predicting no change. Barriers for electrons failed the same check (1.6 eV off, no better than no change), and oxynitrides, the interface's own dipole and the other properties are unchecked.", "properties": {"barrier for holes": {"bar": "missed, with an error in a change of 0.63 eV, where 0.5 was allowed and predicting no change gives 1.03", "least_change_taken_as_resolved": "0.65 eV"}}, "failed": {"barrier for electrons": "an error in a change of 1.63 eV, against a bar of 0.50 and 1.60 for predicting no change"}}, "known_limit": "Against 12 measured cases on GaN and SiC, ten of this method's conduction edges were within about 0.8 eV, as often high as low. MgO's was about 3 eV too low, and that of an oxide of Al and Ti 1.5 eV too high. So a change in the barrier for electrons between insulators was no better than predicting none.", "caveats": ["By our own rule, a cell is partly crystallised if its cations' strongest Bragg peak is over half a perfect crystal's. Glassy ones have 0.15 to 0.4 of it, and some lie between.", "The hybrid's gaps of these glasses can miss those of real films by about 2 eV either way. Silica's is 9.9 eV against a measured 8.9 (Afanas'ev and Stesmans, 2000), and MgO's barriers on GaN are 2.3 eV for holes and 0.1 for electrons, against a measured 1.2 and 2.8 (Supardan and colleagues, 2019)."], "quench_ps": 13.8, "partly_crystallised": false, "strongest_bragg_peak_of_the_cations": 0.254, "barriers_ev": {"electrons": -0.22, "holes": 2.402}, "r2scan_gap_at_one_k_point_ev": 2.148, "largest_force_left_ev_angstrom": 0.269, "structure_from_learned_potential": {"lattice_angstrom": [[9.228, 5.328, 0.0], [-9.228, 5.328, 0.0], [0.0, 0.0, 46.189]], "sites_fractional": [["Si", 0.0003, 0.4981, 0.5931], ["Si", 0.1648, 0.8314, 0.5945], ["Si", 0.9953, 0.9997, 0.593], ["Si", 0.1596, 0.3268, 0.5924], ["Si", 0.3326, 0.6628, 0.5934], ["Si", 0.33, 0.164, 0.5947], ["Si", 0.5002, 0.4977, 0.5945], ["Si", 0.6647, 0.8307, 0.5944], ["Si", 0.4969, 0.9979, 0.5934], ["Si", 0.6662, 0.3317, 0.5914], ["Si", 0.8318, 0.6683, 0.5935], ["Si", 0.8321, 0.1657, 0.5916], ["C", 0.1664, 0.6654, 0.5804], ["C", 0.331, 0.9982, 0.5804], ["C", 0.1649, 0.1638, 0.5796], ["C", 0.3319, 0.4956, 0.5802], ["C", 0.4985, 0.8314, 0.5804], ["C", 0.4976, 0.3311, 0.5802], ["C", 0.6644, 0.6652, 0.5803], ["C", 0.8285, 0.9969, 0.5792], ["C", 0.6636, 0.1637, 0.5791], ["C", 0.8344, 0.5015, 0.5797], ["C", 0.9991, 0.8329, 0.5802], ["C", 0.9975, 0.3324, 0.5787], ["Si", 0.1667, 0.6667, 0.5391], ["Si", 0.3327, 0.9997, 0.5392], ["Si", 0.1667, 0.1661, 0.5388], ["Si", 0.3334, 0.4992, 0.5391], ["Si", 0.4999, 0.8331, 0.5391], ["Si", 0.4989, 0.3329, 0.539], ["Si", 0.6661, 0.6665, 0.5391], ["Si", 0.8322, 0.999, 0.5386], ["Si", 0.6657, 0.1657, 0.5384], ["Si", 0.8338, 0.5007, 0.5387], ["Si", 0.0, 0.8333, 0.5391], ["Si", 0.9997, 0.3334, 0.5383], ["C", 0.1667, 0.5, 0.5253], ["C", 0.3333, 0.8333, 0.5253], ["C", 0.1667, 1.0, 0.5253], ["C", 0.3333, 0.3333, 0.5253], ["C", 0.5, 0.6667, 0.5253], ["C", 0.5, 0.1667, 0.5253], ["C", 0.6667, 0.5, 0.5253], ["C", 0.8333, 0.8333, 0.5253], ["C", 0.6667, 1.0, 0.5253], ["C", 0.8333, 0.3333, 0.5253], ["C", 0.0, 0.6667, 0.5253], ["C", 0.0, 0.1667, 0.5253], ["Si", 0.1667, 0.5, 0.4843], ["Si", 0.3333, 0.8333, 0.4843], ["Si", 0.1667, 1.0, 0.4843], ["Si", 0.3333, 0.3333, 0.4843], ["Si", 0.5, 0.6667, 0.4843], ["Si", 0.5, 0.1667, 0.4843], ["Si", 0.6667, 0.5, 0.4843], ["Si", 0.8333, 0.8333, 0.4843], ["Si", 0.6667, 1.0, 0.4843], ["Si", 0.8333, 0.3333, 0.4843], ["Si", 0.0, 0.6667, 0.4843], ["Si", 0.0, 0.1667, 0.4843], ["C", 0.1667, 0.6667, 0.4706], ["C", 0.3333, 0.0, 0.4706], ["C", 0.1667, 0.1667, 0.4706], ["C", 0.3333, 0.5, 0.4706], ["C", 0.5, 0.8333, 0.4706], ["C", 0.5, 0.3333, 0.4706], ["C", 0.6667, 0.6667, 0.4706], ["C", 0.8333, 0.0, 0.4706], ["C", 0.6667, 0.1667, 0.4706], ["C", 0.8333, 0.5, 0.4706], ["C", 0.0, 0.8333, 0.4706], ["C", 0.0, 0.3333, 0.4706], ["Si", 0.1667, 0.6667, 0.4298], ["Si", 0.3333, 0.0, 0.4298], ["Si", 0.1667, 0.1667, 0.4298], ["Si", 0.3333, 0.5, 0.4298], ["Si", 0.5, 0.8333, 0.4298], ["Si", 0.5, 0.3333, 0.4298], ["Si", 0.6667, 0.6667, 0.4298], ["Si", 0.8333, 0.0, 0.4298], ["Si", 0.6667, 0.1667, 0.4298], ["Si", 0.8333, 0.5, 0.4298], ["Si", 0.0, 0.8333, 0.4298], ["Si", 0.0, 0.3333, 0.4298], ["C", 1.0, 0.5, 0.4163], ["C", 0.1667, 0.8333, 0.4163], ["C", 0.0, 0.0, 0.4163], ["C", 0.1667, 0.3333, 0.4163], ["C", 0.3333, 0.6667, 0.4163], ["C", 0.3333, 0.1667, 0.4163], ["C", 0.5, 0.5, 0.4163], ["C", 0.6667, 0.8333, 0.4163], ["C", 0.5, 1.0, 0.4163], ["C", 0.6667, 0.3333, 0.4163], ["C", 0.8333, 0.6667, 0.4163], ["C", 0.8333, 0.1667, 0.4163], ["Si", 1.0, 0.5, 0.3753], ["Si", 0.1667, 0.8333, 0.3753], ["Si", 0.0, 0.0, 0.3753], ["Si", 0.1667, 0.3333, 0.3753], ["Si", 0.3333, 0.6667, 0.3753], ["Si", 0.3333, 0.1667, 0.3753], ["Si", 0.5, 0.5, 0.3753], ["Si", 0.6667, 0.8333, 0.3753], ["Si", 0.5, 1.0, 0.3753], ["Si", 0.6667, 0.3333, 0.3753], ["Si", 0.8333, 0.6667, 0.3753], ["Si", 0.8333, 0.1667, 0.3753], ["C", 0.1667, 0.6667, 0.3616], ["C", 0.3333, 0.0, 0.3616], ["C", 0.1667, 0.1667, 0.3616], ["C", 0.3333, 0.5, 0.3616], ["C", 0.5, 0.8333, 0.3616], ["C", 0.5, 0.3333, 0.3616], ["C", 0.6667, 0.6667, 0.3616], ["C", 0.8333, 0.0, 0.3616], ["C", 0.6667, 0.1667, 0.3616], ["C", 0.8333, 0.5, 0.3616], ["C", 0.0, 0.8333, 0.3616], ["C", 0.0, 0.3333, 0.3616], ["H", 0.1667, 0.6667, 0.3384], ["H", 0.3333, 0.0, 0.3384], ["H", 0.1667, 0.1667, 0.3384], ["H", 0.3333, 0.5, 0.3384], ["H", 0.5, 0.8333, 0.3384], ["H", 0.5, 0.3333, 0.3384], ["H", 0.6667, 0.6667, 0.3384], ["H", 0.8333, 0.0, 0.3384], ["H", 0.6667, 0.1667, 0.3384], ["H", 0.8333, 0.5, 0.3384], ["H", 0.0, 0.8333, 0.3384], ["H", 0.0, 0.3333, 0.3384], ["Si", 0.0019, 0.4997, 0.0001], ["Si", 0.1704, 0.834, 0.001], ["Si", 0.0043, 0.0009, 0.9995], ["Si", 0.1633, 0.3314, 0.9996], ["Si", 0.3369, 0.6669, 0.9995], ["Si", 0.334, 0.166, 0.9982], ["Si", 0.4999, 0.4994, 0.9994], ["Si", 0.6726, 0.8357, 0.0005], ["Si", 0.5016, 0.0032, 0.0006], ["Si", 0.6698, 0.3374, 0.9996], ["Si", 0.841, 0.6678, 0.9993], ["Si", 0.8331, 0.1722, 0.9997], ["C", 0.17, 0.6663, 0.0136], ["C", 0.3351, 0.0022, 0.0137], ["C", 0.1693, 0.1672, 0.0129], ["C", 0.3333, 0.4994, 0.013], ["C", 0.5034, 0.8348, 0.0131], ["C", 0.5001, 0.3331, 0.0127], ["C", 0.6702, 0.6668, 0.0127], ["C", 0.8372, 0.004, 0.0128], ["C", 0.667, 0.1695, 0.0138], ["C", 0.8361, 0.501, 0.0135], ["C", 0.0031, 0.8348, 0.0137], ["C", 0.9998, 0.3338, 0.014], ["Si", 0.1672, 0.6663, 0.0545], ["Si", 0.3336, 0.0009, 0.0545], ["Si", 0.1674, 0.1667, 0.0542], ["Si", 0.3331, 0.4998, 0.0542], ["Si", 0.5004, 0.8334, 0.0544], ["Si", 0.4996, 0.333, 0.0541], ["Si", 0.6673, 0.6665, 0.0541], ["Si", 0.8342, 0.001, 0.0542], ["Si", 0.6668, 0.1674, 0.0546], ["Si", 0.8337, 0.5001, 0.0544], ["Si", 0.0003, 0.8336, 0.0545], ["Si", 0.9998, 0.3334, 0.0546], ["C", 0.1667, 0.5, 0.068], ["C", 0.3333, 0.8333, 0.068], ["C", 0.1667, 1.0, 0.068], ["C", 0.3333, 0.3333, 0.068], ["C", 0.5, 0.6667, 0.068], ["C", 0.5, 0.1667, 0.068], ["C", 0.6667, 0.5, 0.068], ["C", 0.8333, 0.8333, 0.068], ["C", 0.6667, 1.0, 0.068], ["C", 0.8333, 0.3333, 0.068], ["C", 0.0, 0.6667, 0.068], ["C", 0.0, 0.1667, 0.068], ["Si", 0.1667, 0.5, 0.109], ["Si", 0.3333, 0.8333, 0.109], ["Si", 0.1667, 1.0, 0.109], ["Si", 0.3333, 0.3333, 0.109], ["Si", 0.5, 0.6667, 0.109], ["Si", 0.5, 0.1667, 0.109], ["Si", 0.6667, 0.5, 0.109], ["Si", 0.8333, 0.8333, 0.109], ["Si", 0.6667, 1.0, 0.109], ["Si", 0.8333, 0.3333, 0.109], ["Si", 0.0, 0.6667, 0.109], ["Si", 0.0, 0.1667, 0.109], ["C", 0.1667, 0.6667, 0.1227], ["C", 0.3333, 0.0, 0.1227], ["C", 0.1667, 0.1667, 0.1227], ["C", 0.3333, 0.5, 0.1227], ["C", 0.5, 0.8333, 0.1227], ["C", 0.5, 0.3333, 0.1227], ["C", 0.6667, 0.6667, 0.1227], ["C", 0.8333, 0.0, 0.1227], ["C", 0.6667, 0.1667, 0.1227], ["C", 0.8333, 0.5, 0.1227], ["C", 0.0, 0.8333, 0.1227], ["C", 0.0, 0.3333, 0.1227], ["Si", 0.1667, 0.6667, 0.1635], ["Si", 0.3333, 0.0, 0.1635], ["Si", 0.1667, 0.1667, 0.1635], ["Si", 0.3333, 0.5, 0.1635], ["Si", 0.5, 0.8333, 0.1635], ["Si", 0.5, 0.3333, 0.1635], ["Si", 0.6667, 0.6667, 0.1635], ["Si", 0.8333, 0.0, 0.1635], ["Si", 0.6667, 0.1667, 0.1635], ["Si", 0.8333, 0.5, 0.1635], ["Si", 0.0, 0.8333, 0.1635], ["Si", 0.0, 0.3333, 0.1635], ["C", 1.0, 0.5, 0.177], ["C", 0.1667, 0.8333, 0.177], ["C", 0.0, 0.0, 0.177], ["C", 0.1667, 0.3333, 0.177], ["C", 0.3333, 0.6667, 0.177], ["C", 0.3333, 0.1667, 0.177], ["C", 0.5, 0.5, 0.177], ["C", 0.6667, 0.8333, 0.177], ["C", 0.5, 1.0, 0.177], ["C", 0.6667, 0.3333, 0.177], ["C", 0.8333, 0.6667, 0.177], ["C", 0.8333, 0.1667, 0.177], ["Si", 1.0, 0.5, 0.218], ["Si", 0.1667, 0.8333, 0.218], ["Si", 0.0, 0.0, 0.218], ["Si", 0.1667, 0.3333, 0.218], ["Si", 0.3333, 0.6667, 0.218], ["Si", 0.3333, 0.1667, 0.218], ["Si", 0.5, 0.5, 0.218], ["Si", 0.6667, 0.8333, 0.218], ["Si", 0.5, 1.0, 0.218], ["Si", 0.6667, 0.3333, 0.218], ["Si", 0.8333, 0.6667, 0.218], ["Si", 0.8333, 0.1667, 0.218], ["C", 0.1667, 0.6667, 0.2317], ["C", 0.3333, 0.0, 0.2317], ["C", 0.1667, 0.1667, 0.2317], ["C", 0.3333, 0.5, 0.2317], ["C", 0.5, 0.8333, 0.2317], ["C", 0.5, 0.3333, 0.2317], ["C", 0.6667, 0.6667, 0.2317], ["C", 0.8333, 0.0, 0.2317], ["C", 0.6667, 0.1667, 0.2317], ["C", 0.8333, 0.5, 0.2317], ["C", 0.0, 0.8333, 0.2317], ["C", 0.0, 0.3333, 0.2317], ["H", 0.1667, 0.6667, 0.2549], ["H", 0.3333, 0.0, 0.2549], ["H", 0.1667, 0.1667, 0.2549], ["H", 0.3333, 0.5, 0.2549], ["H", 0.5, 0.8333, 0.2549], ["H", 0.5, 0.3333, 0.2549], ["H", 0.6667, 0.6667, 0.2549], ["H", 0.8333, 0.0, 0.2549], ["H", 0.6667, 0.1667, 0.2549], ["H", 0.8333, 0.5, 0.2549], ["H", 0.0, 0.8333, 0.2549], ["H", 0.0, 0.3333, 0.2549], ["Mg", 0.2046, 0.0832, 0.854], ["O", 0.7827, 0.5835, 0.7423], ["La", 0.8152, 0.8079, 0.8572], ["O", 0.5994, 0.2219, 0.9064], ["O", 0.1742, 0.5236, 0.8434], ["La", 0.1714, 0.5422, 0.7927], ["La", 0.0721, 0.2853, 0.8654], ["O", 0.344, 0.6765, 0.9633], ["O", 0.3254, 0.0094, 0.7927], ["O", 0.2059, 0.4382, 0.68], ["La", 0.674, 0.6685, 0.6675], ["Mg", 0.434, 0.9096, 0.7758], ["O", 0.3258, 0.0025, 0.687], ["O", 0.827, 0.1827, 0.9643], ["La", 0.3029, 0.3451, 0.9299], ["La", 0.5214, 0.1901, 0.6619], ["O", 0.1658, 0.8296, 0.63], ["O", 0.568, 0.0704, 0.7483], ["O", 0.256, 0.5059, 0.7472], ["O", 0.1822, 0.2116, 0.8245], ["O", 0.8707, 0.0437, 0.849], ["La", 0.114, 0.9203, 0.9273], ["La", 0.6508, 0.0381, 0.8711], ["La", 0.7933, 0.5924, 0.7927], ["O", 0.1503, 0.3221, 0.9647], ["O", 0.6742, 0.3347, 0.6267], ["La", 0.585, 0.3831, 0.8716], ["O", 0.0081, 0.9981, 0.9638], ["Mg", 0.9122, 0.6243, 0.7075], ["O", 0.5939, 0.7944, 0.8538], ["Mg", 0.6149, 0.9795, 0.7161], ["O", 0.0337, 0.9178, 0.764], ["La", 0.9768, 0.3203, 0.6628], ["La", 0.8447, 0.3849, 0.926], ["O", 0.1434, 0.7242, 0.9094], ["O", 0.4409, 0.7285, 0.785], ["O", 0.6708, 0.339, 0.9639], ["O", 0.4164, 0.1641, 0.8462], ["O", 0.664, 0.8312, 0.6306], ["Mg", 0.6766, 0.0057, 0.646], ["Mg", 0.8327, 0.5033, 0.6443], ["O", 0.4359, 0.777, 0.7109], ["O", 0.8813, 0.8515, 0.9069], ["La", 0.8625, 0.0454, 0.9322], ["O", 0.3301, 0.1594, 0.6303], ["O", 0.676, 0.8399, 0.9643], ["Mg", 0.5112, 0.8497, 0.9483], ["Mg", 0.593, 0.8257, 0.813], ["O", 0.1034, 0.6534, 0.6987], ["La", 0.626, 0.3469, 0.731], ["O", 0.5094, 0.5231, 0.8977], ["O", 0.986, 0.0042, 0.6277], ["O", 0.5133, 0.4992, 0.7061], ["Mg", 0.1231, 0.8456, 0.7944], ["Mg", 0.3165, 0.4728, 0.6448], ["Mg", 0.7066, 0.177, 0.7835], ["La", 0.2604, 0.336, 0.7182], ["O", 0.8333, 0.1671, 0.6269], ["Mg", 0.2374, 0.6612, 0.7284], ["O", 0.8306, 0.5339, 0.8825], ["O", 0.0056, 0.5015, 0.9646], ["O", 0.1451, 0.3223, 0.6275], ["O", 0.6619, 0.3386, 0.7799], ["O", 0.103, 0.0816, 0.71], ["O", 0.3371, 0.161, 0.9618], ["Mg", 0.4043, 0.9916, 0.8299], ["Mg", 0.9222, 0.911, 0.7266], ["O", 0.7685, 0.4524, 0.684], ["O", 0.7293, 0.886, 0.7272], ["O", 0.9945, 0.4912, 0.6292], ["O", 0.3456, 0.8441, 0.8587], ["La", 0.2563, 0.9965, 0.7374], ["O", 0.5023, 0.9994, 0.6295], ["O", 0.5951, 0.8842, 0.91], ["O", 0.5861, 0.0134, 0.8119], ["O", 0.8537, 0.6689, 0.964], ["O", 0.1984, 0.4473, 0.9017], ["O", 0.0231, 0.6385, 0.8071], ["O", 0.5984, 0.4812, 0.8253], ["La", 0.4154, 0.2719, 0.8009], ["O", 0.5005, 0.5009, 0.6306], ["O", 0.3339, 0.6523, 0.6288], ["O", 0.8997, 0.7878, 0.6912], ["La", 0.6861, 0.6571, 0.9333], ["O", 0.501, 0.0061, 0.965], ["Mg", 0.5144, 0.1707, 0.9452], ["La", 0.3833, 0.6634, 0.8802], ["La", 0.1025, 0.9717, 0.6629], ["O", 0.0655, 0.8854, 0.8385], ["O", 0.3862, 0.2491, 0.7481], ["La", 0.0791, 0.6769, 0.8608], ["O", 0.2245, 0.7735, 0.7604], ["O", 0.7629, 0.806, 0.8027], ["O", 0.9161, 0.2396, 0.7867], ["O", 0.6812, 0.1031, 0.6815], ["O", 0.8247, 0.6649, 0.6292], ["O", 0.173, 0.1434, 0.8931], ["O", 0.8647, 0.2099, 0.8971], ["La", 0.9596, 0.06, 0.7986], ["La", 0.2928, 0.7726, 0.6664], ["O", 0.1759, 0.8297, 0.9658], ["Mg", 0.1702, 0.6619, 0.9469], ["La", 0.5439, 0.6772, 0.744], ["O", 0.4966, 0.4987, 0.9639]]}, "structure_after_r2scan": {"lattice_angstrom": [[9.228, 5.328, 0.0], [-9.228, 5.328, 0.0], [0.0, 0.0, 46.189]], "sites_fractional": [["Si", 0.0013, 0.4971, 0.5941], ["Si", 0.1644, 0.8319, 0.5948], ["Si", 0.9954, 0.001, 0.5928], ["Si", 0.1623, 0.3274, 0.5923], ["Si", 0.3336, 0.6667, 0.593], ["Si", 0.3297, 0.1639, 0.5943], ["Si", 0.4998, 0.4979, 0.5943], ["Si", 0.665, 0.8315, 0.5942], ["Si", 0.4962, 0.9982, 0.5933], ["Si", 0.668, 0.3343, 0.592], ["Si", 0.8336, 0.6683, 0.5935], ["Si", 0.8311, 0.165, 0.5914], ["C", 0.1656, 0.6657, 0.5806], ["C", 0.3305, 0.9979, 0.5803], ["C", 0.1653, 0.1643, 0.5793], ["C", 0.3322, 0.4977, 0.5802], ["C", 0.4997, 0.8331, 0.58], ["C", 0.4982, 0.3317, 0.5804], ["C", 0.6654, 0.6654, 0.5805], ["C", 0.8289, 0.9973, 0.579], ["C", 0.6636, 0.1652, 0.5793], ["C", 0.8361, 0.5018, 0.58], ["C", 0.9994, 0.834, 0.5804], ["C", 0.9986, 0.332, 0.5792], ["Si", 0.1661, 0.6665, 0.5393], ["Si", 0.3326, 0.9995, 0.5392], ["Si", 0.1667, 0.1661, 0.5387], ["Si", 0.3333, 0.4994, 0.5391], ["Si", 0.5002, 0.8336, 0.539], ["Si", 0.4992, 0.3329, 0.5391], ["Si", 0.6663, 0.6665, 0.5392], ["Si", 0.8321, 0.999, 0.5386], ["Si", 0.6656, 0.166, 0.5386], ["Si", 0.8344, 0.5007, 0.5389], ["Si", 0.0001, 0.8334, 0.5392], ["Si", 0.9999, 0.3334, 0.5385], ["C", 0.1667, 0.5, 0.5253], ["C", 0.3333, 0.8333, 0.5253], ["C", 0.1667, 1.0, 0.5253], ["C", 0.3333, 0.3333, 0.5253], ["C", 0.5, 0.6667, 0.5253], ["C", 0.5, 0.1667, 0.5253], ["C", 0.6667, 0.5, 0.5253], ["C", 0.8333, 0.8333, 0.5253], ["C", 0.6667, 1.0, 0.5253], ["C", 0.8333, 0.3333, 0.5253], ["C", 0.0, 0.6667, 0.5253], ["C", 0.0, 0.1667, 0.5253], ["Si", 0.1667, 0.5, 0.4843], ["Si", 0.3333, 0.8333, 0.4843], ["Si", 0.1667, 1.0, 0.4843], ["Si", 0.3333, 0.3333, 0.4843], ["Si", 0.5, 0.6667, 0.4843], ["Si", 0.5, 0.1667, 0.4843], ["Si", 0.6667, 0.5, 0.4843], ["Si", 0.8333, 0.8333, 0.4843], ["Si", 0.6667, 1.0, 0.4843], ["Si", 0.8333, 0.3333, 0.4843], ["Si", 0.0, 0.6667, 0.4843], ["Si", 0.0, 0.1667, 0.4843], ["C", 0.1667, 0.6667, 0.4706], ["C", 0.3333, 0.0, 0.4706], ["C", 0.1667, 0.1667, 0.4706], ["C", 0.3333, 0.5, 0.4706], ["C", 0.5, 0.8333, 0.4706], ["C", 0.5, 0.3333, 0.4706], ["C", 0.6667, 0.6667, 0.4706], ["C", 0.8333, 0.0, 0.4706], ["C", 0.6667, 0.1667, 0.4706], ["C", 0.8333, 0.5, 0.4706], ["C", 0.0, 0.8333, 0.4706], ["C", 0.0, 0.3333, 0.4706], ["Si", 0.1667, 0.6667, 0.4298], ["Si", 0.3333, 0.0, 0.4298], ["Si", 0.1667, 0.1667, 0.4298], ["Si", 0.3333, 0.5, 0.4298], ["Si", 0.5, 0.8333, 0.4298], ["Si", 0.5, 0.3333, 0.4298], ["Si", 0.6667, 0.6667, 0.4298], ["Si", 0.8333, 0.0, 0.4298], ["Si", 0.6667, 0.1667, 0.4298], ["Si", 0.8333, 0.5, 0.4298], ["Si", 0.0, 0.8333, 0.4298], ["Si", 0.0, 0.3333, 0.4298], ["C", 1.0, 0.5, 0.4163], ["C", 0.1667, 0.8333, 0.4163], ["C", 0.0, 0.0, 0.4163], ["C", 0.1667, 0.3333, 0.4163], ["C", 0.3333, 0.6667, 0.4163], ["C", 0.3333, 0.1667, 0.4163], ["C", 0.5, 0.5, 0.4163], ["C", 0.6667, 0.8333, 0.4163], ["C", 0.5, 1.0, 0.4163], ["C", 0.6667, 0.3333, 0.4163], ["C", 0.8333, 0.6667, 0.4163], ["C", 0.8333, 0.1667, 0.4163], ["Si", 1.0, 0.5, 0.3753], ["Si", 0.1667, 0.8333, 0.3753], ["Si", 0.0, 0.0, 0.3753], ["Si", 0.1667, 0.3333, 0.3753], ["Si", 0.3333, 0.6667, 0.3753], ["Si", 0.3333, 0.1667, 0.3753], ["Si", 0.5, 0.5, 0.3753], ["Si", 0.6667, 0.8333, 0.3753], ["Si", 0.5, 1.0, 0.3753], ["Si", 0.6667, 0.3333, 0.3753], ["Si", 0.8333, 0.6667, 0.3753], ["Si", 0.8333, 0.1667, 0.3753], ["C", 0.1667, 0.6667, 0.3616], ["C", 0.3333, 0.0, 0.3616], ["C", 0.1667, 0.1667, 0.3616], ["C", 0.3333, 0.5, 0.3616], ["C", 0.5, 0.8333, 0.3616], ["C", 0.5, 0.3333, 0.3616], ["C", 0.6667, 0.6667, 0.3616], ["C", 0.8333, 0.0, 0.3616], ["C", 0.6667, 0.1667, 0.3616], ["C", 0.8333, 0.5, 0.3616], ["C", 0.0, 0.8333, 0.3616], ["C", 0.0, 0.3333, 0.3616], ["H", 0.1667, 0.6667, 0.3384], ["H", 0.3333, 0.0, 0.3384], ["H", 0.1667, 0.1667, 0.3384], ["H", 0.3333, 0.5, 0.3384], ["H", 0.5, 0.8333, 0.3384], ["H", 0.5, 0.3333, 0.3384], ["H", 0.6667, 0.6667, 0.3384], ["H", 0.8333, 0.0, 0.3384], ["H", 0.6667, 0.1667, 0.3384], ["H", 0.8333, 0.5, 0.3384], ["H", 0.0, 0.8333, 0.3384], ["H", 0.0, 0.3333, 0.3384], ["Si", 0.0007, 0.4998, 0.0003], ["Si", 0.1688, 0.8342, 0.0011], ["Si", 0.003, 0.0003, 0.0001], ["Si", 0.1606, 0.33, 0.9998], ["Si", 0.3349, 0.6664, 0.9996], ["Si", 0.3321, 0.1664, 0.9984], ["Si", 0.4992, 0.4999, 0.9993], ["Si", 0.6717, 0.8361, 0.0004], ["Si", 0.5001, 0.0036, 0.0008], ["Si", 0.668, 0.3369, 0.9999], ["Si", 0.839, 0.6668, 0.9995], ["Si", 0.8315, 0.1727, 0.0003], ["C", 0.1687, 0.6667, 0.0136], ["C", 0.3337, 0.0023, 0.0137], ["C", 0.1679, 0.167, 0.0132], ["C", 0.3318, 0.4989, 0.0128], ["C", 0.5022, 0.8348, 0.0129], ["C", 0.499, 0.3335, 0.0127], ["C", 0.6691, 0.6672, 0.0126], ["C", 0.8362, 0.0042, 0.0129], ["C", 0.6654, 0.1692, 0.0141], ["C", 0.8348, 0.5004, 0.0137], ["C", 0.0015, 0.8339, 0.0138], ["C", 0.9989, 0.3343, 0.0142], ["Si", 0.167, 0.6662, 0.0545], ["Si", 0.3333, 0.001, 0.0545], ["Si", 0.1673, 0.1666, 0.0542], ["Si", 0.3328, 0.4996, 0.054], ["Si", 0.5002, 0.8334, 0.0543], ["Si", 0.4993, 0.3329, 0.054], ["Si", 0.6671, 0.6665, 0.0541], ["Si", 0.834, 0.001, 0.0542], ["Si", 0.6664, 0.1673, 0.0547], ["Si", 0.8334, 0.4999, 0.0544], ["Si", 0.0001, 0.8333, 0.0545], ["Si", 0.9997, 0.3335, 0.0546], ["C", 0.1667, 0.5, 0.068], ["C", 0.3333, 0.8333, 0.068], ["C", 0.1667, 1.0, 0.068], ["C", 0.3333, 0.3333, 0.068], ["C", 0.5, 0.6667, 0.068], ["C", 0.5, 0.1667, 0.068], ["C", 0.6667, 0.5, 0.068], ["C", 0.8333, 0.8333, 0.068], ["C", 0.6667, 1.0, 0.068], ["C", 0.8333, 0.3333, 0.068], ["C", 0.0, 0.6667, 0.068], ["C", 0.0, 0.1667, 0.068], ["Si", 0.1667, 0.5, 0.109], ["Si", 0.3333, 0.8333, 0.109], ["Si", 0.1667, 1.0, 0.109], ["Si", 0.3333, 0.3333, 0.109], ["Si", 0.5, 0.6667, 0.109], ["Si", 0.5, 0.1667, 0.109], ["Si", 0.6667, 0.5, 0.109], ["Si", 0.8333, 0.8333, 0.109], ["Si", 0.6667, 1.0, 0.109], ["Si", 0.8333, 0.3333, 0.109], ["Si", 0.0, 0.6667, 0.109], ["Si", 0.0, 0.1667, 0.109], ["C", 0.1667, 0.6667, 0.1227], ["C", 0.3333, 0.0, 0.1227], ["C", 0.1667, 0.1667, 0.1227], ["C", 0.3333, 0.5, 0.1227], ["C", 0.5, 0.8333, 0.1227], ["C", 0.5, 0.3333, 0.1227], ["C", 0.6667, 0.6667, 0.1227], ["C", 0.8333, 0.0, 0.1227], ["C", 0.6667, 0.1667, 0.1227], ["C", 0.8333, 0.5, 0.1227], ["C", 0.0, 0.8333, 0.1227], ["C", 0.0, 0.3333, 0.1227], ["Si", 0.1667, 0.6667, 0.1635], ["Si", 0.3333, 0.0, 0.1635], ["Si", 0.1667, 0.1667, 0.1635], ["Si", 0.3333, 0.5, 0.1635], ["Si", 0.5, 0.8333, 0.1635], ["Si", 0.5, 0.3333, 0.1635], ["Si", 0.6667, 0.6667, 0.1635], ["Si", 0.8333, 0.0, 0.1635], ["Si", 0.6667, 0.1667, 0.1635], ["Si", 0.8333, 0.5, 0.1635], ["Si", 0.0, 0.8333, 0.1635], ["Si", 0.0, 0.3333, 0.1635], ["C", 1.0, 0.5, 0.177], ["C", 0.1667, 0.8333, 0.177], ["C", 0.0, 0.0, 0.177], ["C", 0.1667, 0.3333, 0.177], ["C", 0.3333, 0.6667, 0.177], ["C", 0.3333, 0.1667, 0.177], ["C", 0.5, 0.5, 0.177], ["C", 0.6667, 0.8333, 0.177], ["C", 0.5, 1.0, 0.177], ["C", 0.6667, 0.3333, 0.177], ["C", 0.8333, 0.6667, 0.177], ["C", 0.8333, 0.1667, 0.177], ["Si", 1.0, 0.5, 0.218], ["Si", 0.1667, 0.8333, 0.218], ["Si", 0.0, 0.0, 0.218], ["Si", 0.1667, 0.3333, 0.218], ["Si", 0.3333, 0.6667, 0.218], ["Si", 0.3333, 0.1667, 0.218], ["Si", 0.5, 0.5, 0.218], ["Si", 0.6667, 0.8333, 0.218], ["Si", 0.5, 1.0, 0.218], ["Si", 0.6667, 0.3333, 0.218], ["Si", 0.8333, 0.6667, 0.218], ["Si", 0.8333, 0.1667, 0.218], ["C", 0.1667, 0.6667, 0.2317], ["C", 0.3333, 0.0, 0.2317], ["C", 0.1667, 0.1667, 0.2317], ["C", 0.3333, 0.5, 0.2317], ["C", 0.5, 0.8333, 0.2317], ["C", 0.5, 0.3333, 0.2317], ["C", 0.6667, 0.6667, 0.2317], ["C", 0.8333, 0.0, 0.2317], ["C", 0.6667, 0.1667, 0.2317], ["C", 0.8333, 0.5, 0.2317], ["C", 0.0, 0.8333, 0.2317], ["C", 0.0, 0.3333, 0.2317], ["H", 0.1667, 0.6667, 0.2549], ["H", 0.3333, 0.0, 0.2549], ["H", 0.1667, 0.1667, 0.2549], ["H", 0.3333, 0.5, 0.2549], ["H", 0.5, 0.8333, 0.2549], ["H", 0.5, 0.3333, 0.2549], ["H", 0.6667, 0.6667, 0.2549], ["H", 0.8333, 0.0, 0.2549], ["H", 0.6667, 0.1667, 0.2549], ["H", 0.8333, 0.5, 0.2549], ["H", 0.0, 0.8333, 0.2549], ["H", 0.0, 0.3333, 0.2549], ["Mg", 0.1931, 0.0941, 0.8539], ["O", 0.7625, 0.6117, 0.744], ["La", 0.8087, 0.8249, 0.8581], ["O", 0.5892, 0.2209, 0.9061], ["O", 0.1489, 0.5251, 0.8435], ["La", 0.1036, 0.5082, 0.7931], ["La", 0.0622, 0.2928, 0.8666], ["O", 0.341, 0.6759, 0.9634], ["O", 0.3177, 0.0291, 0.7944], ["O", 0.2093, 0.487, 0.6785], ["La", 0.675, 0.6656, 0.6652], ["Mg", 0.4279, 0.9219, 0.7771], ["O", 0.3246, 0.0357, 0.6886], ["O", 0.8237, 0.1851, 0.965], ["La", 0.3001, 0.3556, 0.9306], ["La", 0.5175, 0.1907, 0.6603], ["O", 0.1634, 0.8306, 0.6306], ["O", 0.5438, 0.0877, 0.7484], ["O", 0.2079, 0.5059, 0.7489], ["O", 0.1646, 0.22, 0.8239], ["O", 0.8602, 0.0564, 0.8488], ["La", 0.119, 0.9298, 0.9282], ["La", 0.6392, 0.047, 0.8735], ["La", 0.772, 0.6022, 0.7945], ["O", 0.1417, 0.315, 0.9649], ["O", 0.6789, 0.3433, 0.6273], ["La", 0.5755, 0.3899, 0.8724], ["O", 0.0066, 0.9959, 0.9645], ["Mg", 0.9086, 0.6664, 0.7106], ["O", 0.5832, 0.8015, 0.8531], ["Mg", 0.6091, 0.0071, 0.7174], ["O", 0.0427, 0.9702, 0.7607], ["La", 0.9851, 0.2879, 0.6623], ["La", 0.8396, 0.3906, 0.9273], ["O", 0.144, 0.7334, 0.9093], ["O", 0.4615, 0.7554, 0.7802], ["O", 0.6669, 0.3382, 0.9643], ["O", 0.4051, 0.1768, 0.8471], ["O", 0.663, 0.8322, 0.6303], ["Mg", 0.669, 0.003, 0.6463], ["Mg", 0.8424, 0.5061, 0.6461], ["O", 0.4378, 0.7987, 0.7117], ["O", 0.8835, 0.8626, 0.9073], ["La", 0.87, 0.0565, 0.9339], ["O", 0.3264, 0.1575, 0.6299], ["O", 0.6765, 0.8429, 0.9642], ["Mg", 0.5093, 0.8504, 0.9489], ["Mg", 0.5883, 0.8417, 0.8126], ["O", 0.1102, 0.7169, 0.7041], ["La", 0.6133, 0.3766, 0.7297], ["O", 0.5026, 0.5305, 0.8985], ["O", 0.9857, 0.0094, 0.6277], ["O", 0.5089, 0.5165, 0.705], ["Mg", 0.1155, 0.8603, 0.7942], ["Mg", 0.3185, 0.4883, 0.6442], ["Mg", 0.6881, 0.1934, 0.7833], ["La", 0.2583, 0.3736, 0.7177], ["O", 0.8275, 0.1621, 0.6267], ["Mg", 0.2394, 0.6884, 0.7321], ["O", 0.8203, 0.5382, 0.8852], ["O", 0.0055, 0.5029, 0.9647], ["O", 0.156, 0.3225, 0.6278], ["O", 0.6482, 0.3564, 0.7795], ["O", 0.0759, 0.1468, 0.6992], ["O", 0.3327, 0.1624, 0.9618], ["Mg", 0.3965, 0.0061, 0.8308], ["Mg", 0.9309, 0.9781, 0.7234], ["O", 0.7687, 0.4944, 0.6854], ["O", 0.746, 0.9536, 0.7355], ["O", 0.9985, 0.4866, 0.6303], ["O", 0.3334, 0.8518, 0.8582], ["La", 0.2627, 0.0122, 0.7378], ["O", 0.4983, 0.9985, 0.6296], ["O", 0.5798, 0.8832, 0.9097], ["O", 0.5766, 0.0276, 0.812], ["O", 0.8493, 0.6651, 0.9641], ["O", 0.1928, 0.4594, 0.9028], ["O", 0.0005, 0.6483, 0.807], ["O", 0.581, 0.4885, 0.8268], ["La", 0.3989, 0.2817, 0.8008], ["O", 0.4968, 0.5005, 0.6304], ["O", 0.3377, 0.6642, 0.6284], ["O", 0.8884, 0.8247, 0.6935], ["La", 0.689, 0.6623, 0.9333], ["O", 0.4996, 0.0075, 0.9652], ["Mg", 0.5097, 0.1707, 0.9454], ["La", 0.3758, 0.6722, 0.8802], ["La", 0.1029, 0.9797, 0.6625], ["O", 0.0557, 0.8956, 0.8389], ["O", 0.3723, 0.2717, 0.7476], ["La", 0.0702, 0.6887, 0.8613], ["O", 0.2203, 0.7986, 0.7634], ["O", 0.7617, 0.8249, 0.8028], ["O", 0.9021, 0.2685, 0.7891], ["O", 0.684, 0.1129, 0.6811], ["O", 0.832, 0.6658, 0.6294], ["O", 0.1661, 0.1564, 0.8935], ["O", 0.858, 0.2146, 0.8985], ["La", 0.9437, 0.0721, 0.797], ["La", 0.2758, 0.7593, 0.6672], ["O", 0.1738, 0.8303, 0.9659], ["Mg", 0.1683, 0.6631, 0.9465], ["La", 0.5774, 0.7232, 0.743], ["O", 0.4972, 0.5013, 0.9638]]}, "definitions": "The barrier for holes is the channel's valence edge less the insulator's, and that for electrons is the insulator's conduction edge less the channel's. By our own rule, the glass's valence edge passes over one filled level for every 20 anions, which in oxides usually puts it 0.2 to 0.7 eV under the highest, and with nitrogen can put it further. Its conduction edge passes over up to as many empty levels that are spread over fewer than ten atoms.", "run_times": ["r²SCAN and HSE06 on the channel's crystal (8 atoms): 8 s on 16 vCPUs (Intel Xeon).", "melt, quench and vibrations of the glass with PET-MAD, 6 runs (99 atoms): 1,630 to 2,164 s each on 4 vCPUs (AMD EPYC).", "r²SCAN relaxation of the glass in the DFT code, 6 runs (99 atoms): 138 to 864 s each on 16 vCPUs (AMD EPYC, Intel Xeon).", "levels of the glass in the DFT code, once with HSE06 and twice with dielectric-dependent PBE0, 6 runs (99 atoms): 284 to 482 s each on 16 vCPUs (AMD EPYC, Intel Xeon).", "melt and quench of the insulator on the channel with PET-MAD, 10 runs (272 atoms): 748 to 1,595 s each on 16 vCPUs (AMD EPYC, Intel Xeon).", "r²SCAN relaxation of the stack in the DFT code, 10 runs (368 atoms): 247 to 835 s each on 16 vCPUs (AMD EPYC, Intel Xeon)."]}